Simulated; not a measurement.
{"material": "amorphous SiO₂/largely crystalline HfO₂ with an oxide layer of 50% Mg and 50% Y", "family": "dipole layers between amorphous silica and largely crystalline hafnia", "design": {"dopant": "Mg", "codopant": "Y", "share": 50}, "added_cations_1e14_per_cm2": {"Mg": 3.63, "Y": 3.63}, "method": "Learned potentials made this structure. NEP89 quenched the two films, and PET-MAD relaxed them, and then, with every mass set to 25 u, melted the middle of the stack at 5000 K, held it at 3200 K for 4.5 ps, cooled it to 1400 K in 9 ps and then to 100 K, and relaxed it. r²SCAN at 500 eV (PAW, Γ point, dipole correction) then relaxed it for up to 12 steps, towards 0.12 eV/Å. Atoms tagged 0 stayed where the potentials put them, and those tagged 2 moved as one body. The undoped stacks' and crystalline oxides' values were calculated beforehand in the DFT code, with the same PAW files. A threshold shift is the vacuum step of a blank, which is the same stack with a layer of HfO₂, less this stack's.", "check_against_measurements": "This method missed its check: for six elements, differences between mean shifts were 0.32 V off, where 0.25 was allowed and predicting no change gives 0.44. That supports a large change's direction, and not its size. The other quantities are unchecked. Measured with Y alone, in other stacks: −0.14 V for 0.1 nm of its oxide, and −0.22 V for 0.7 nm (Zheng et al., IEEE Transactions on Electron Devices, 2022).", "limits": "There is no silicon channel, gate metal or fixed charge, and the layer was put at the interface by hand. The potentials have no explicit long-range electrostatics. PET-MAD's energies favour large dipoles more than r²SCAN's do, so it probably exaggerates differences between layers. The slab's free faces can set its gap. The melt's height is fixed by an assumed volume for each oxide, which the added thickness mostly repeats.", "note": "This is one small glass. Its step scatters from glass to glass by 0.6 to 1.2 V, depending on the layer, so only the mean of many is a prediction. A state's shares are as the DFT code divides it among the atoms, and another division would give other shares.", "zero_of_the_shifts": "The blank only adds HfO₂ to HfO₂, which should shift nothing, yet its vacuum step lies 0.26 ± 0.05 V from that of the stack with no layer, for an unknown cause. So the zero of these shifts is unsure by about that much, and those from the blank were mostly more negative than the measured ones.", "threshold_shift_of_all_cells_V": {"mean": -0.422, "standard_error": 0.072, "cells": 128, "mean_from_the_stack_with_no_layer": -0.158}, "r2SCAN": {"vacuum_step_hafnia_less_silica_eV": -1.402, "slab_gap_eV": 4.265, "highest_filled_state_shares": {"O": 0.96, "Si": 0.03, "Hf": 0.0, "Y": 0.01, "Mg": 0.0}, "lowest_empty_state_shares": {"O": 0.4, "Si": 0.0, "Hf": 0.6, "Y": 0.0, "Mg": 0.0}, "threshold_shift_V": -0.118, "largest_force_left_eV_per_angstrom": 0.053, "dopants": {"Mg": {"effective_coordination_number": 4.21, "oxygen_bond_angstrom": 1.992, "share_of_its_oxygens_on_Si": 0.38, "share_of_its_oxygens_on_Hf": 0.54}, "Y": {"effective_coordination_number": 4.56, "oxygen_bond_angstrom": 2.26, "share_of_its_oxygens_on_Si": 0.65, "share_of_its_oxygens_on_Hf": 0.35}}, "Si_O_Si_bridges": 42, "oxygens_on_one_Si": 12, "O_O_bonds": 0}, "structure_from_the_learned_potentials": {"cell_angstrom": [10.5, 10.5, 29.0], "elements": "O Si O Si O O O Si O O Si Si O O Si Si O Si O Si O O O O O O Si O O Si Si O Si O O O O O O O O O Si O Si Si Si Si O O O O O O O O Si Si O O O O Si Si O O Si O O O O Si O O Hf O Hf O O O O O O O Hf Hf O Hf O O O O O O O O O O O Hf O Hf O O O Hf Hf O Hf O Hf O O O O Hf O O O O O Hf Hf Hf O Hf O Hf O O O O O Hf Hf O Hf Hf Hf O Hf O Hf O O O O Y Y O O O Y Mg O Y Mg Mg O Mg O O", "tags": "100110101110011100010110001110011100100000011001011110001000101100111110121121111111111222122111222222212111222122212121222111112221211222211122111111111111111111", "positions_angstrom": [[5.906, 1.046, 12.382], [8.084, 5.656, 6.819], [2.458, 1.23, 8.015], [0.638, 1.505, 12.178], [4.067, 6.184, 10.184], [4.621, 7.228, 5.724], [2.532, 3.098, 10.046], [8.967, 0.831, 7.404], [3.817, 7.151, 12.807], [5.734, 8.196, 10.822], [2.903, 3.408, 11.587], [7.81, 8.662, 7.021], [7.625, 8.585, 8.654], [8.886, 4.364, 13.533], [3.143, 6.423, 11.53], [6.519, 9.12, 9.78], [8.011, 5.58, 8.448], [2.859, 3.557, 5.986], [8.404, 7.239, 6.492], [9.664, 4.392, 15.021], [5.014, 1.647, 7.462], [8.478, 7.212, 10.756], [9.768, 2.429, 12.008], [6.356, 9.006, 6.389], [0.539, 3.223, 8.184], [4.599, 8.04, 8.188], [5.895, 2.408, 11.516], [9.054, 4.705, 10.772], [8.34, 4.193, 16.009], [5.016, 5.669, 6.138], [3.93, 6.607, 8.614], [10.244, 10.029, 17.997], [1.247, 7.393, 9.454], [2.64, 4.937, 12.008], [9.648, 1.973, 6.455], [4.716, 5.544, 7.716], [0.952, 0.873, 10.693], [10.43, 6.488, 9.172], [6.643, 5.344, 6.054], [5.637, 10.237, 8.977], [2.336, 6.854, 8.372], [2.965, 3.714, 7.598], [6.07, 1.26, 8.609], [7.146, 3.345, 12.06], [5.567, 0.768, 13.973], [10.417, 3.417, 6.665], [4.815, 8.59, 6.658], [8.587, 8.714, 11.443], [9.85, 0.458, 8.698], [7.596, 9.842, 10.781], [8.937, 0.933, 15.703], [1.941, 2.461, 12.491], [1.813, 7.193, 10.968], [3.967, 4.629, 5.391], [7.546, 1.38, 7.962], [0.984, 8.976, 9.263], [10.317, 1.671, 16.138], [3.644, 0.997, 6.873], [3.87, 9.921, 6.443], [9.304, 4.615, 6.434], [4.501, 3.167, 11.876], [1.226, 3.705, 5.683], [8.966, 6.014, 9.755], [8.776, 3.711, 12.025], [8.76, 9.914, 6.616], [3.258, 1.998, 5.627], [0.159, 10.205, 9.89], [5.945, 2.093, 14.852], [6.014, 2.193, 9.932], [0.007, 5.712, 15.194], [10.0, 9.4, 11.145], [2.073, 2.758, 8.55], [10.254, 4.769, 18.022], [3.244, 9.12, 21.787], [8.423, 3.8, 18.209], [8.479, 5.203, 19.739], [1.492, 8.006, 22.072], [4.878, 4.706, 16.114], [3.224, 7.586, 17.986], [3.222, 2.519, 17.988], [8.62, 8.481, 16.043], [1.489, 5.149, 19.831], [5.042, 2.481, 19.866], [4.869, 5.187, 19.556], [3.309, 1.063, 19.415], [3.175, 6.316, 19.532], [1.54, 10.477, 19.648], [10.242, 0.093, 23.175], [8.491, 4.191, 23.601], [4.99, 4.19, 23.609], [1.194, 0.873, 16.147], [8.494, 1.385, 23.55], [1.494, 9.445, 23.599], [5.001, 7.722, 19.88], [4.927, 8.147, 16.17], [1.492, 7.749, 19.895], [10.241, 9.12, 21.786], [8.491, 9.442, 23.601], [4.991, 6.633, 23.552], [3.243, 5.34, 23.177], [10.239, 1.343, 21.591], [3.244, 0.09, 23.178], [1.489, 6.634, 23.544], [8.507, 2.489, 19.837], [1.488, 1.386, 23.548], [10.219, 0.98, 19.481], [10.228, 6.279, 19.515], [8.427, 10.452, 19.647], [6.742, 0.091, 23.178], [3.244, 3.871, 21.786], [8.49, 2.755, 22.075], [6.743, 10.168, 17.714], [6.738, 3.872, 21.788], [3.244, 1.344, 21.595], [4.992, 9.441, 23.605], [1.484, 3.74, 18.351], [6.736, 6.594, 21.596], [6.416, 6.511, 14.327], [6.739, 9.122, 21.785], [1.385, 2.472, 19.901], [10.242, 6.593, 21.591], [8.49, 8.006, 22.075], [6.74, 5.34, 23.179], [1.533, 8.985, 18.158], [6.743, 4.876, 18.026], [8.518, 8.929, 18.183], [8.518, 7.729, 19.902], [4.983, 8.916, 18.128], [1.495, 4.192, 23.601], [3.243, 6.594, 21.594], [4.995, 1.384, 23.554], [3.292, 10.112, 17.848], [8.493, 6.632, 23.545], [4.901, 3.846, 18.002], [6.712, 6.302, 19.499], [10.243, 3.869, 21.786], [4.992, 8.004, 22.076], [1.494, 2.755, 22.074], [10.243, 5.34, 23.174], [10.284, 7.531, 17.948], [6.698, 1.106, 19.436], [5.034, 10.437, 19.625], [4.991, 2.753, 22.078], [6.74, 1.346, 21.594], [4.102, 0.108, 14.051], [6.603, 10.126, 14.545], [0.064, 3.05, 15.273], [3.495, 6.598, 16.003], [5.799, 8.157, 12.982], [2.96, 5.053, 17.773], [6.813, 7.596, 17.949], [1.62, 8.345, 15.953], [2.107, 10.175, 14.711], [6.823, 7.609, 15.912], [10.168, 2.248, 17.74], [6.498, 4.372, 14.691], [8.573, 9.808, 14.516], [7.009, 1.054, 16.243], [6.72, 2.363, 17.771], [10.316, 7.412, 15.981], [0.54, 0.403, 13.349], [8.228, 8.587, 12.998]]}, "structure_after_r2SCAN": {"cell_angstrom": [10.5, 10.5, 29.0], "elements": "O Si O Si O O O Si O O Si Si O O Si Si O Si O Si O O O O O O Si O O Si Si O Si O O O O O O O O O Si O Si Si Si Si O O O O O O O O Si Si O O O O Si Si O O Si O O O O Si O O Hf O Hf O O O O O O O Hf Hf O Hf O O O O O O O O O O O Hf O Hf O O O Hf Hf O Hf O Hf O O O O Hf O O O O O Hf Hf Hf O Hf O Hf O O O O O Hf Hf O Hf Hf Hf O Hf O Hf O O O O Y Y O O O Y Mg O Y Mg Mg O Mg O O", "tags": "100110101110011100010110001110011100100000011001011110001000101100111110121121111111111222122111222222212111222122212121222111112221211222211122111111111111111111", "positions_angstrom": [[5.9, 1.087, 12.044], [8.084, 5.656, 6.819], [2.458, 1.23, 8.015], [0.587, 1.505, 12.096], [4.026, 6.163, 10.196], [4.621, 7.228, 5.724], [2.509, 3.094, 10.046], [8.967, 0.831, 7.404], [3.716, 7.089, 12.866], [5.646, 8.179, 10.762], [2.864, 3.406, 11.581], [7.81, 8.662, 7.021], [7.625, 8.585, 8.654], [8.934, 4.522, 13.212], [3.083, 6.398, 11.532], [6.489, 9.093, 9.764], [8.011, 5.58, 8.448], [2.859, 3.557, 5.986], [8.404, 7.239, 6.492], [9.717, 4.574, 14.67], [5.014, 1.647, 7.462], [8.452, 7.142, 10.725], [9.716, 2.396, 11.874], [6.356, 9.006, 6.389], [0.539, 3.223, 8.184], [4.599, 8.04, 8.188], [5.858, 2.526, 11.355], [9.112, 4.612, 10.556], [8.371, 4.363, 15.607], [5.016, 5.669, 6.138], [3.93, 6.607, 8.614], [10.211, 10.175, 17.515], [1.241, 7.395, 9.443], [2.544, 4.921, 12.006], [9.648, 1.973, 6.455], [4.716, 5.544, 7.716], [0.968, 0.851, 10.65], [10.43, 6.488, 9.172], [6.643, 5.344, 6.054], [5.637, 10.237, 8.977], [2.336, 6.854, 8.372], [2.965, 3.714, 7.598], [6.07, 1.26, 8.609], [7.128, 3.421, 11.923], [5.571, 0.812, 13.623], [10.417, 3.417, 6.665], [4.815, 8.59, 6.658], [8.574, 8.635, 11.404], [9.85, 0.458, 8.698], [7.55, 9.77, 10.803], [8.943, 1.14, 15.267], [1.925, 2.409, 12.469], [1.787, 7.205, 10.968], [3.967, 4.629, 5.391], [7.546, 1.38, 7.962], [0.984, 8.976, 9.263], [10.32, 1.848, 15.723], [3.644, 0.997, 6.873], [3.87, 9.921, 6.443], [9.304, 4.615, 6.434], [4.481, 3.252, 11.829], [1.226, 3.705, 5.683], [8.976, 5.998, 9.705], [8.778, 3.71, 11.828], [8.76, 9.914, 6.616], [3.258, 1.998, 5.627], [0.147, 10.19, 9.871], [5.83, 2.17, 14.477], [5.966, 2.362, 9.778], [0.086, 5.88, 14.79], [9.957, 9.376, 11.092], [2.073, 2.758, 8.55], [10.222, 4.912, 17.537], [3.208, 9.262, 21.253], [8.376, 3.948, 17.744], [8.429, 5.357, 19.233], [1.455, 8.148, 21.538], [4.824, 4.788, 15.592], [3.232, 7.735, 17.409], [3.196, 2.67, 17.467], [8.621, 8.633, 15.659], [1.475, 5.297, 19.312], [5.008, 2.62, 19.339], [4.825, 5.332, 19.049], [3.276, 1.207, 18.867], [3.147, 6.485, 18.981], [1.537, 10.62, 19.114], [10.206, 0.235, 22.641], [8.455, 4.332, 23.067], [4.954, 4.332, 23.075], [1.224, 1.105, 15.831], [8.457, 1.526, 23.016], [1.458, 9.586, 23.065], [4.948, 7.874, 19.348], [4.986, 8.261, 15.568], [1.49, 7.894, 19.37], [10.205, 9.262, 21.252], [8.454, 9.584, 23.067], [4.955, 6.775, 23.018], [3.207, 5.482, 22.643], [10.203, 1.485, 21.057], [3.208, 0.231, 22.644], [1.453, 6.776, 23.01], [8.458, 2.634, 19.355], [1.452, 1.528, 23.014], [10.194, 1.123, 18.978], [10.199, 6.412, 18.996], [8.395, 10.609, 19.164], [6.706, 0.233, 22.644], [3.208, 4.012, 21.252], [8.454, 2.897, 21.541], [6.726, 10.312, 17.236], [6.702, 4.013, 21.254], [3.207, 1.485, 21.061], [4.956, 9.583, 23.071], [1.458, 3.905, 17.837], [6.7, 6.736, 21.062], [6.414, 6.533, 13.973], [6.703, 9.264, 21.251], [1.358, 2.616, 19.372], [10.205, 6.734, 21.057], [8.454, 8.148, 21.541], [6.704, 5.481, 22.645], [1.503, 9.121, 17.646], [6.689, 5.036, 17.498], [8.489, 9.085, 17.72], [8.493, 7.866, 19.395], [4.948, 9.053, 17.576], [1.458, 4.334, 23.067], [3.207, 6.735, 21.06], [4.959, 1.526, 23.02], [3.271, 10.269, 17.241], [8.457, 6.773, 23.011], [4.849, 3.995, 17.498], [6.657, 6.434, 18.987], [10.207, 4.01, 21.252], [4.956, 8.145, 21.542], [1.457, 2.896, 21.54], [10.207, 5.482, 22.64], [10.288, 7.676, 17.46], [6.662, 1.244, 18.924], [4.979, 10.571, 19.072], [4.955, 2.895, 21.544], [6.704, 1.487, 21.06], [4.185, -0.013, 13.627], [6.69, 10.274, 14.192], [0.121, 3.234, 14.889], [3.547, 6.669, 15.367], [5.694, 8.311, 12.918], [2.94, 5.199, 17.251], [6.768, 7.748, 17.472], [1.553, 8.565, 15.51], [2.182, 10.355, 14.469], [6.913, 7.625, 15.51], [10.084, 2.413, 17.295], [6.517, 4.436, 14.277], [8.688, 9.98, 14.161], [7.027, 1.182, 15.796], [6.716, 2.514, 17.274], [10.31, 7.597, 15.489], [0.392, 0.405, 13.25], [8.251, 8.504, 12.948]]}, "run_times": ["melt and quench of 2 cells with the learned potential PET-MAD, 64 runs (162 atoms): 3,751 to 5,517 s each on 4 vCPUs (AMD EPYC).", "r²SCAN relaxation, 128 runs (162 atoms): 134 to 1,151 s each on 16 vCPUs (AMD EPYC, Intel Xeon).", "HSE06 single point, 4 runs (162 atoms): 426 to 586 s each on 16 vCPUs (AMD EPYC)."]}